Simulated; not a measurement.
{"formula": "LaNiAs", "space_group": "P-6m2", "property": "Bader charges", "method": {"name": "r²SCAN, with Bader's analysis of the density", "program": "our DFT code", "known_error": "In our tests on over 100 crystals, our DFT code's and VASP's mean charges of an element differed by 0.01 e in the median, and by about 0.3 e at most, in perchlorates, where our DFT code's match a calculation with all the electrons."}, "notes": ["A Bader charge is not an oxidation state: in a salt it's usually smaller, and in an alloy it also counts how the atoms share the space.", "Our own script averages the atoms' charges, and gives any maximum of the density on a bond between two like atoms of a non-metal or metalloid to those atoms.", "Electrons between the atoms, as in an electride, count as an atom's unless the density has a maximum there."], "caution": "The crystal's structure or ground state is in some doubt; see the notes after the results.", "values": {"mean_charges_e": {"La": 1.55, "Ni": -0.39, "As": -1.16}, "mean_basin_volumes_Å3": {"La": 21.5, "Ni": 16.5, "As": 23.7}}, "structure": {"cell": {"a": 4.154, "c": 12.379}, "sites": [["La", "1a", 0, 0, 0], ["La", "2g", 0, 0, 0.3334], ["Ni", "1d", "1/3", "2/3", 0.5], ["Ni", "2i", "2/3", "1/3", 0.1668], ["As", "1f", "2/3", "1/3", 0.5], ["As", "2h", "1/3", "2/3", 0.167]], "relaxed_in": "r²SCAN", "starting_structure": "a calculated one from the Alexandria database"}, "ground_state": {"method": "r²SCAN", "program": "our DFT code", "energy_above_hull_meV_per_atom": 52, "magnetic_order": "none"}, "notes_on_the_results": {"notes": ["The remaining notes are on the crystal's structure and ground state.", "Another structure of this formula, one built by analogy with a form of LaPdAs, in space group P6_3/mmc, lies 5 meV per atom below the crystal."]}, "run_times": {"this_property": ["Our DFT code, r²SCAN single point with Bader charges (9 atoms, 576 k-points): 44 s on 4 vCPUs (AMD EPYC)."]}}